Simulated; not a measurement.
{"material": "amorphous Ni₇₇Y₂₃", "nominal_atomic_percent": {"Ni": 77.0, "Y": 23.0}, "how_its_cells_were_made": "The learned potential PET-MAD-S 1.6 cooled 6 melts of about 100 atoms (starting temperature 1700 to 1800 K) at 13 to 14 K/ps, with its pressure corrected to DFT's, to 45% of their starting temperature, and then to 300 K in a few ps. VASP, in r²SCAN at one k-point, with collinear spin from a ferromagnetic start, then relaxed each glass's atoms and volume at 0 K. So fast a quench leaves more disorder than a real glass has, and the composition may really crystallise or unmix.", "cell": "Number 5 of 6. One cell's values scatter about the glass's.", "atoms_in_the_cell": {"Ni": 75, "Y": 22}, "structure": {"method": "A learned potential's quench, relaxed in r²SCAN by VASP.", "cubic_cell_side_angstrom": 11.191, "positions_angstrom": {"Ni": [[0.31, 2.33, 6.4], [6.96, 3.42, 4.78], [3.51, 3.83, 10.78], [7.5, 5.55, 1.42], [10.15, 8.81, 2.44], [2.67, 4.95, 6.52], [8.97, 1.71, 2.45], [4.91, 2.39, 5.81], [10.09, 10.63, 9.02], [6.23, 7.49, 2.14], [3.02, 8.46, 4.74], [10.1, 3.94, 10.02], [10.9, 0.17, 3.05], [6.7, 5.53, 3.72], [9.2, 10.73, 1.57], [1.69, 1.23, 2.28], [6.91, 5.2, 6.31], [0.11, 4.51, 5.48], [8.44, 7.14, 2.97], [6.8, 7.8, 7.13], [1.16, 6.61, 5.24], [5.54, 10.77, 9.83], [5.97, 9.29, 0.5], [8.05, 5.24, 10.34], [9.93, 1.97, 8.24], [4.55, 1.82, 10.22], [6.21, 3.94, 11.08], [5.05, 2.82, 3.37], [4.4, 9.03, 2.77], [3.72, 2.27, 1.43], [5.22, 9.29, 5.18], [0.69, 10.12, 1.37], [9.77, 6.09, 8.93], [2.14, 1.6, 10.89], [5.65, 9.89, 7.52], [2.07, 10.23, 3.29], [1.21, 0.72, 4.86], [7.04, 3.43, 2.34], [7.45, 9.66, 5.96], [2.57, 6.07, 11.13], [3.19, 0.2, 9.23], [1.47, 8.24, 11.09], [0.82, 5.11, 3.29], [4.93, 1.03, 7.86], [4.19, 7.68, 0.76], [2.97, 5.78, 4.23], [6.18, 0.38, 5.82], [4.86, 4.62, 4.96], [2.27, 7.64, 6.97], [8.2, 4.33, 8.12], [2.79, 1.81, 6.77], [6.93, 1.38, 3.66], [9.13, 3.49, 6.05], [0.99, 0.89, 8.64], [11.1, 11.17, 6.91], [4.81, 7.04, 3.92], [11.14, 2.47, 3.67], [6.45, 6.92, 11.04], [7.95, 10.46, 10.81], [4.71, 5.74, 10.17], [0.67, 5.68, 9.87], [10.53, 4.17, 7.72], [6.95, 7.58, 4.79], [7.15, 2.49, 6.89], [9.49, 9.53, 6.94], [10.6, 6.9, 3.74], [8.2, 8.46, 0.96], [6.63, 6.08, 8.68], [1.18, 10.47, 10.28], [0.72, 5.91, 7.46], [2.77, 6.01, 8.75], [9.09, 8.72, 4.62], [8.0, 2.71, 9.79], [10.27, 9.33, 11.07], [8.71, 3.53, 0.71]], "Y": [[1.06, 3.81, 1.04], [10.14, 6.53, 0.62], [9.29, 6.53, 6.27], [9.3, 4.4, 3.42], [2.45, 3.16, 4.38], [4.17, 8.39, 9.43], [4.55, 5.07, 1.87], [7.67, 0.39, 8.32], [4.19, 0.4, 3.92], [8.09, 8.32, 9.33], [9.18, 0.89, 5.19], [5.18, 3.78, 8.25], [1.89, 7.57, 2.38], [2.92, 10.38, 6.81], [0.41, 8.38, 8.65], [4.61, 6.78, 6.56], [10.36, 1.24, 11.07], [0.35, 9.23, 5.04], [1.7, 3.37, 8.75], [6.58, 1.3, 0.77], [3.41, 10.59, 0.71], [7.15, 9.91, 3.12]]}}, "density": {"method": "The volume that VASP's r²SCAN gave after the learned potential's quench.", "known_error": "Against 31 measured amorphous metals it was 3% high on average, and its root-mean-square error in a change was 9%.", "g_per_cm3": 7.53}}